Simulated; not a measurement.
{"formula": "NbVO5", "space_group": "Pnma", "property": "electronic permittivity and Born charges", "method": {"name": "HSE06 perturbation theory, with the ions held, on the structure from r²SCAN", "program": "dft", "known_error": "In our tests of HSE06 on 19 crystals without moments, the electronic permittivity was typically 2% from the measured one, and at worst 35% too low."}, "notes": ["The indices and the reflectance, at normal incidence, hold well below the gap and above the vibrations, and the polarisability is by Clausius and Mossotti's relation. A single permittivity is a mean over directions, and the single index and the reflectance follow from the mean electronic permittivity. The principal indices are listed lowest first, and the birefringence is their spread.", "Tensors have x along a and y in the plane of a and b, and a Born tensor is that of the atom at its site's listed position, with a row for each direction of the field. An element's sites are numbered in the structure's order.", "The remaining notes are on the crystal's structure and ground state.", "In our tests on thirteen oxides of pentavalent V, the gap in r²SCAN was from 13% narrower than the measured one to 30% wider, and more often wider."], "caution": "Some of these results are doubtful; see the notes after them.", "structure": {"cell": {"a": 11.902, "b": 5.557, "c": 6.981}, "sites": [["Nb", "4c", 0.0588, 0.25, 0.1564], ["V", "4c", 0.346, 0.25, 0.9706], ["O", "4a", 0, 0, 0], ["O", "4c", 0.2045, 0.25, 0.0285], ["O", "4c", 0.4233, 0.25, 0.1776], ["O", "8d", 0.1237, 0.5011, 0.3426]], "relaxed_in": "r²SCAN", "starting_structure": "a calculated one from the Materials Cloud three-dimensional crystals database, as copied in the data set Massive Atomic Diversity"}, "values": {"electronic_permittivity": 4.38, "refractive_index": 2.09, "principal_refractive_indices": [2.075, 2.089, 2.112], "birefringence": 0.037, "reflectance_below_the_gap": 0.125, "electronic_polarisability_Å3_per_formula_unit": 14.6, "electronic_permittivity_tensor": [[4.46, 0, 0], [0, 4.36, 0], [0, 0, 4.3]], "born_charges_e": [{"site": "Nb", "mean": 9.65, "tensor": [[9.39, 0, -0.37], [0, 10.04, 0], [-0.02, 0, 9.51]]}, {"site": "V", "mean": 5.45, "tensor": [[5.96, 0, 0.21], [0, 5.09, 0], [-0.57, 0, 5.29]]}, {"site": "O1", "mean": -3.63, "tensor": [[-2.19, -1.87, -1.43], [-1.86, -5.12, -2.92], [-1.48, -2.93, -3.58]]}, {"site": "O2", "mean": -3.18, "tensor": [[-7.02, 0, 2.18], [0, -0.84, 0], [2.18, 0, -1.67]]}, {"site": "O3", "mean": -2.83, "tensor": [[-3.57, 0, -2.95], [0, -0.84, 0], [-2.9, 0, -4.08]]}, {"site": "O4", "mean": -2.73, "tensor": [[-1.29, -1.06, -0.76], [-1.25, -4.16, -2.54], [-0.94, -2.48, -2.74]]}]}, "ground_state": {"method": "r²SCAN", "program": "dft", "energy_above_hull_meV_per_atom": 0, "magnetic_order": "none"}, "notes_on_the_results": {"notes": ["The structure's stability wasn't tested in HSE06. In r²SCAN a vibration at Γ is imaginary, at 39i cm⁻¹."]}, "run_times": {"this_property": ["HSE06 single point (28 atoms, 12 k-points): 55 s on 16 vCPUs (AMD EPYC).", "HSE06 DFPT permittivity and Born charges with their ground state (28 atoms, 12 k-points): 8.4 min on 16 vCPUs (AMD EPYC).", "Together these used 2.5 vCPU-hours."]}}